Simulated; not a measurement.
{"formula": "Mg5Si3", "space_group": "P4/ncc", "property": "relaxed structure and formation energy", "method": {"name": "r²SCAN", "program": "dft", "known_error": "On alloys and other crystals with few anions or none in our tests, it missed measured formation enthalpies by 0.05 eV per atom and volumes by 1.5% on average. Its competing phases and elements may have used any of our builds. Put on one zero, their energies agreed within 0.13 meV per atom in nine of ten, but about one magnetic run in fifty ended in another state."}, "notes": ["A learned potential took the relaxation's first steps, and DFT finished it. No distortion of lower symmetry was looked for, except any that an order of spins or orbitals brings, so the crystal may be unstable against one.", "The hull is built from a list of measured and predicted phases of these elements, in the same method. Most of those were relaxed by a learned potential and then loosely by DFT, which in a few left the potential's cell as it was.", "The states at the Fermi level are averaged over about 0.1 eV.", "A label such as Mg1 counts that element's sites, in the structure's order.", "The formation energy is relative to hcp Mg and diamond Si."], "structure": {"origin_choice": 2, "cell": {"a": 6.744, "c": 13.607}, "sites": [["Mg", "4c", 0.25, 0.25, 0.2301], ["Mg", "16g", 0.0616, 0.5818, 0.104], ["Si", "4c", 0.25, 0.25, 0.0089], ["Si", "8f", 0.127, 0.873, 0.25]], "relaxed_in": "r²SCAN", "before_relaxation": {"source": "a guess, made by putting other elements into another crystal's structure, and relaxing or resizing it with learned potentials", "space_group": "P4/ncc", "origin_choice": 2, "cell": {"a": 6.764, "c": 13.468}, "sites": [["Mg", "4c", 0.25, 0.25, 0.2365], ["Mg", "16g", 0.0686, 0.5822, 0.1034], ["Si", "4c", 0.25, 0.25, 0.0051], ["Si", "8f", 0.1267, 0.8733, 0.25]]}}, "values": {"formation_energy_eV_per_atom": -0.06, "energy_above_hull_meV_per_atom": 130, "cohesive_energy_eV_per_atom": 2.88, "band_gap_eV": 0.0, "states_at_fermi_level_per_eV_per_atom": 0.26, "unenhanced_sommerfeld_coefficient_mJ_per_K2_per_mol_of_atoms": 0.61, "density_g_per_cm3": 2.21, "volume_Å3_per_atom": 19.34, "magnetic_order": "none", "dimensions_of_bonding": 3, "is_polar": false, "nearest_neighbours_Å": {"Si–Si": 2.35, "Mg–Si": 2.69}, "neighbours": {"Mg1": "5 Si (4 at 2.69 and 1 at 3.01 Å) and 8 Mg (4 at 3.09 and 4 at 3.29 Å)", "Mg2": "5 Si at 2.75 to 2.91 Å and 6 Mg at 3.09 to 3.41 Å", "Si1": "9 Mg (4 at 2.84, 4 at 2.88 and 1 at 3.01 Å)", "Si2": "1 Si at 2.35 Å and 8 Mg at 2.69 to 2.91 Å"}, "lowest_mixture_of_other_formulas": [{"formula": "Mg2Si", "space_group": "Fm-3m", "share_of_atoms": 0.938, "formation_energy_eV_per_atom": -0.204, "structure_is_from": "the Materials Project"}, {"formula": "Si", "share_of_atoms": 0.062}], "energy_above_that_mixture_meV_per_atom": 130}, "notes_on_the_results": {"notes": ["Another structure of this formula, one built by analogy with a form of Ca₅Si₃, in space group I4/mcm, lies 2 meV per atom above the crystal, which counts as a tie, and has nearly the same volume.", "The relaxed crystal is itself among the listed phases, one built by analogy with a form of Ba₅Si₃.", "No moments survive from a start with parallel spins."]}, "run_times": {"relaxation_and_ground_state": ["The learned potential PET-MAD, first guess at the structure, which DFT may not use (32 atoms): 12 s on 4 vCPUs (Intel Xeon).", "r²SCAN single point, 2 runs (32 atoms): 19 s (64 k-points, light settings) and 38 s (16 k-points, spin-polarised) on 4 vCPUs (Intel Xeon).", "r²SCAN single point, 2 runs (32 atoms): 10 s (144 k-points) and 14 s (64 k-points, spin-polarised, light settings) on 16 vCPUs (AMD EPYC).", "r²SCAN relaxation (32 atoms, 64 k-points, 6 steps): 12 s on 16 vCPUs (AMD EPYC).", "r²SCAN single point with band energies (32 atoms, 64 k-points, bands at 63 k-points): 19 s on 16 vCPUs (AMD EPYC).", "Together these used 19 vCPU-minutes."]}}